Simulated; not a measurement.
{"formula": "Mn2B", "space_group": "Fddd", "property": "vacancy", "of": {"defect": "B vacancy", "charge": 0}, "method": {"name": "r²SCAN supercell, relaxed in a fixed cell", "program": "dft", "known_error": "In 25 pure metals the vacancy's energy was 0.3 eV from the measured one on average and up to 1.1 eV off; no alloy or metallic compound was checked, and of magnetic compounds only two oxides, whose O vacancies were 0.3 and 0.9 eV too high."}, "notes": ["It is in an antiferromagnetic supercell of 108 atoms that repeats every 9.6 Å.", "In the compound the chemical potential of B is at most its element's, and wherever it is lower, the vacancy costs less by as much.", "The remaining notes are on the crystal's structure and ground state.", "r²SCAN can give a metal moments that are too large, or that the real one lacks, and can choose the wrong order."], "values": {"formation_energy_with_its_atom_put_in_its_element_eV": 1.73, "the_same_with_no_atom_moved_eV": 1.87, "element_as": "α-rhombohedral B (space group R-3m)", "change_of_net_moment_muB": 0.0}, "structure": {"origin_choice": 2, "cell": {"a": 4.152, "b": 7.274, "c": 14.564}, "sites": [["Mn", "16f", 0.125, 0.2936, 0.125], ["Mn", "16g", 0.125, 0.125, 0.5436], ["B", "16g", 0.125, 0.125, 0.0003]], "relaxed_in": "r²SCAN", "starting_structure": "a calculated one from the Open Quantum Materials Database"}, "ground_state": {"method": "r²SCAN", "program": "dft", "energy_above_hull_meV_per_atom": 37, "magnetic_order": "antiferromagnetic"}, "notes_on_the_results": {"notes": ["Relaxing moves the nearest atoms: 2 B by 0.06 Å outwards; 8 Mn by 0.02 Å inwards on average.", "A learned potential (PET-OMat) gave DFT its first guess, and found no other low minimum by pushing the atoms around this vacancy."]}, "run_times": {"this_property": ["The learned potential PET-OMat, relaxations of a supercell with a vacancy (107 atoms, 1 defect position): 36 s on 16 vCPUs (AMD EPYC).", "r²SCAN relaxation in a fixed cell, 2 runs (16 k-points, spin-polarised): 5.7 min (108 atoms, 4 steps) and 9.6 min (107 atoms, 5 steps) on 16 vCPUs (AMD EPYC).", "r²SCAN single point, 3 runs (spin-polarised): from 14 s (12 atoms, 144 k-points) to 4.3 min (107 atoms, 16 k-points) on 16 vCPUs (AMD EPYC), summing to 5.1 min.", "r²SCAN single point (107 atoms, 144 k-points, spin-polarised): 15 min on 32 vCPUs (Intel Xeon).", "Together these used 14 vCPU-hours.", "Its runs, timed or not, include those on the perfect crystal, but not any shared ones behind its element's energy."]}}